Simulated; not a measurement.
{"formula": "Ba2SmInTe5", "space_group": "Cmc2_1", "property": "Bader charges", "method": {"name": "r²SCAN+rVV10, with Bader's analysis of the density", "program": "our DFT code", "known_error": "In our tests on ten compounds of lanthanides with 4f in the core, our DFT code's charge on the lanthanide was 0.03 to 0.08 e higher than VASP's, and no other element's differed by more."}, "notes": ["Sites are numbered by element in the order of the structure's list, and are given only where an element's atoms differ by 0.05 e or more.", "A Bader charge is not an oxidation state: in a salt it's usually smaller, and in an alloy it also counts how the atoms share the space.", "Our own script averages the atoms' charges, and gives any maximum of the density on a bond between two like atoms of a non-metal or metalloid to those atoms.", "The values leave out spin–orbit coupling.", "The remaining notes are on the crystal's structure and ground state.", "Sm is calculated as trivalent, with its 4f electrons held in the core, so their moment and levels are left out. Its PAW file is pslibrary's, regenerated with an added f projector that was set by agreement with VASP.", "Sm's empty 4f level may really lie below the conduction band, and narrow the gap.", "Without spin–orbit coupling, a narrow gap in r²SCAN+rVV10 of a compound of Sb, Te, Hg or Tl can be too wide as well as too narrow.", "With spin–orbit coupling a gap in r²SCAN+rVV10 is usually too narrow, so it needn't be nearer the real one than the gap without.", "The ground state's values with spin–orbit coupling are our DFT code's without it, plus the changes that VASP finds in r²SCAN, since our DFT code can't add it with our PAW files that hold 4f electrons in the core."], "caution": "The crystal's structure or ground state is in some doubt; see the notes after the results.", "structure": {"cell": {"a": 4.571, "b": 20.313, "c": 14.19}, "sites": [["Ba", "4a", 0, 0.1186, 0], ["Ba", "4a", 0, 0.1292, 0.3657], ["Sm", "4a", 0, 0.2091, 0.6646], ["In", "4a", 0, 0.4437, 0.2482], ["Te", "4a", 0, 0.0474, 0.6315], ["Te", "4a", 0, 0.2923, 0.018], ["Te", "4a", 0, 0.3107, 0.3204], ["Te", "4a", 0, 0.358, 0.6808], ["Te", "4a", 0, 0.4959, 0.9205]], "relaxed_in": "r²SCAN+rVV10", "starting_structure": "a measured one from the Crystallography Open Database"}, "values": {"mean_charges_e": {"Ba": 1.42, "Sm": 1.75, "In": 0.78, "Te": -1.08}, "charges_of_unlike_sites_e": {"Te1": -0.75, "Te2": -1.24, "Te3": -1.13, "Te4": -1.29, "Te5": -0.97}, "mean_basin_volumes_Å3": {"Ba": 28.7, "Sm": 20.3, "In": 23.3, "Te": 45.7}}, "ground_state": {"method": "r²SCAN+rVV10", "program": "our DFT code", "energy_above_hull_meV_per_atom": 0, "magnetic_order_without_4f_moments": "none"}, "notes_on_the_results": {"notes": ["The remaining notes are on the crystal's structure and ground state.", "The ground state's band edges weren't searched for again with spin–orbit coupling, so its gap with that may be too wide."]}, "run_times": {"this_property": ["Our DFT code, r²SCAN+rVV10 single point with Bader charges (18 atoms, 81 k-points): 58 s on 16 vCPUs (AMD EPYC)."]}}